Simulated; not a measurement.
{"formula": "EuCo2(AsO4)2", "space_group": "R-3", "property": "electric field gradients and quadrupole couplings", "method": {"name": "r²SCAN+U (U = 2.3 eV on Co)", "program": "dft", "known_error": "In our tests on 74 crystals, none a known magnet or with a U, 83 quadrupole couplings lay typically 10% from the measured ones, but small ones can be far off, and in four salts with nearly degenerate d orbitals Fe's Mössbauer splittings were mostly 1.6 to 3 times too large."}, "notes": ["The gradients are for atoms at rest. Vzz is the tensor's principal value of largest size. A coupling is the size of eQVzz/h, for the isotope's tabulated quadrupole moment Q (Stone, IAEA, INDC(NDS)-0833, 2021). A site's number counts its element's sites in the structure's order.", "Spin–orbit coupling is left out, which can move the gradients at and beside Eu. In our tests it moved some heavy elements' by next to nothing, and Bi's in Bi₂Se₃ by over half.", "We haven't compared a gradient at Eu with measurement, so the known error doesn't cover it.", "The gradients are those of the magnetic state, whose order, uneven filling of the orbitals or slight distortion can give a site a gradient or an asymmetry that the structure's symmetry forbids. Where it makes a site's atoms differ, the largest is given. An NQR line leaves out the hyperfine field of that order, which would split it.", "The remaining notes are on the crystal's structure and ground state.", "r²SCAN can make the volume of a compound of divalent Eu 5% too small.", "Going by its formulas, the lowest mixture of competing phases holds more trivalent Eu than the crystal does. r²SCAN binds that ion too weakly, and so puts the crystal too low against that mixture, by up to about 50 meV per atom.", "r²SCAN+U can choose the wrong magnetic order, or give one to a crystal that really has none."], "caution": "Some of these results are doubtful; see the notes after them.", "values": {"sites": {"Eu": {"Vzz_1e21_V_per_m2": 5.17, "asymmetry": 0.0, "isotope": "151Eu", "quadrupole_coupling_size_MHz": 113, "highest_NQR_line_MHz": 33.9}, "Co": {"Vzz_1e21_V_per_m2": 10.4, "asymmetry": 0.0, "isotope": "59Co", "quadrupole_coupling_size_MHz": 106, "highest_NQR_line_MHz": 22.6}, "As": {"Vzz_1e21_V_per_m2": -7.55, "asymmetry": 0.0, "Vzz_axis": "along c (towards a neighbouring O)", "isotope": "75As", "quadrupole_coupling_size_MHz": 56.7, "highest_NQR_line_MHz": 28.4}, "O1": {"Vzz_1e21_V_per_m2": 12.7, "asymmetry": 0.0, "isotope": "17O", "quadrupole_coupling_size_MHz": 7.88, "highest_NQR_line_MHz": 2.36}, "O2": {"Vzz_1e21_V_per_m2": 12.5, "asymmetry": 0.16, "isotope": "17O", "quadrupole_coupling_size_MHz": 7.76, "highest_NQR_line_MHz": 2.32}}}, "structure": {"cell": {"a": 4.996, "c": 21.935}, "sites": [["Eu", "3a", 0, 0, 0], ["Co", "6c", 0, 0, 0.1725], ["As", "6c", 0, 0, 0.4195], ["O", "6c", 0, 0, 0.344], ["O", "18f", 0.0012, 0.3524, 0.7775]], "relaxed_in": "r²SCAN+U (U = 2.3 eV on Co)", "starting_structure": "a calculated one from the Open Quantum Materials Database"}, "ground_state": {"method": "r²SCAN+U", "program": "dft", "energy_above_hull_meV_per_atom": 62, "magnetic_order": "ferrimagnetic", "kind_of_order_is_decided_in_this_method": false}, "notes_on_the_results": {"notes": ["By Löwdin's projections, As's p orbital along the axis of Vzz holds 0.69 electrons, and the two across it 0.67 each on average. These counts move charge from anions to cations, so they compare only between sites with like neighbours, and to about 0.03 electron. In our tests an imbalance of under 0.2 electron followed the gradient poorly.", "At Eu, Co, O1 and O2, a coarser mesh of k-points may change the gradient by up to a quarter, or by 0.04 × 10²¹ V/m² where it is small.", "The remaining notes are on the crystal's structure and ground state.", "Another structure of this formula, one built by analogy in space group P-1, lies 25 meV per atom below the crystal.", "The magnetic order is undecided, since the lowest states are too close to rank with confidence.", "The Co ions lie on a symmetry axis and, by a rough count from the net moment, may have their d level partly filled. Uniform strains that split it led to no clearly lower state, but no run started from a Jahn–Teller distortion that alternates from ion to ion. So r²SCAN+U could have missed a gap that needs such a distortion, or an order of the orbitals or charges.", "The electrons with a U may settle in several states, and this is the lowest that a search found in this cell.", "r²SCAN puts europium's filled 4f states too high, which often closes a gap, and then makes its magnetic order unreliable. In that functional the crystal's electrons nearly fill whole bands, so the real one may well be a semiconductor."]}, "run_times": {"this_property": ["r²SCAN+U single point with electric field gradients, 2 runs (13 atoms, spin-polarised): 95 s (675 k-points) and 2.2 min (1,323 k-points) on 16 vCPUs (Intel Xeon).", "r²SCAN+U single point (13 atoms, 784 k-points, spin-polarised): 1.7 min on 16 vCPUs (Intel Xeon).", "Together these used 87 vCPU-minutes."]}}